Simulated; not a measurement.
{"formula": "Pt2S3", "space_group": "R-3m", "property": "electric field gradients and quadrupole couplings", "method": {"name": "r²SCAN+rVV10", "program": "dft", "known_error": "In our tests on 74 crystals, 83 quadrupole couplings of various elements lay typically 10% from the measured ones, and within 25% four times in five, though small ones can be far off."}, "notes": ["The gradients are for atoms at rest. Vzz is the tensor's principal value of largest size. A coupling is the size of eQVzz/h, for the isotope's tabulated quadrupole moment Q (Stone, IAEA, INDC(NDS)-0833, 2021). A site's number counts its element's sites in the structure's order.", "Spin–orbit coupling is left out, which can move the gradients at and beside Pt. In our tests it moved some heavy elements' by next to nothing, and Bi's in Bi₂Se₃ by over half."], "caution": "Some of these results are doubtful; see the notes after them.", "values": {"sites": {"Pt1": {"Vzz_1e21_V_per_m2": null}, "Pt2": {"Vzz_1e21_V_per_m2": null}, "S1": {"Vzz_1e21_V_per_m2": -5.15, "asymmetry": 0.0, "Vzz_axis": "along c", "isotope": "33S", "quadrupole_coupling_size_MHz": 8.63, "highest_NQR_line_MHz": 4.32}, "S2": {"Vzz_1e21_V_per_m2": -6.05, "asymmetry": 0.0, "Vzz_axis": "along c", "isotope": "33S", "quadrupole_coupling_size_MHz": 10.1, "highest_NQR_line_MHz": 5.07}, "S3": {"Vzz_1e21_V_per_m2": -4.83, "asymmetry": 0.0, "Vzz_axis": "along c", "isotope": "33S", "quadrupole_coupling_size_MHz": 8.1, "highest_NQR_line_MHz": 4.05}}}, "structure": {"cell": {"a": 3.572, "c": 48.858}, "sites": [["Pt", "6c", 0, 0, 0.0514], ["Pt", "6c", 0, 0, 0.149], ["S", "6c", 0, 0, 0.257], ["S", "6c", 0, 0, 0.36], ["S", "6c", 0, 0, 0.4611]], "relaxed_in": "r²SCAN+rVV10", "starting_structure": "a calculated one from the Open Quantum Materials Database"}, "ground_state": {"method": "r²SCAN+rVV10", "program": "dft", "energy_above_hull_meV_per_atom": 77, "magnetic_order": "none"}, "notes_on_the_results": {"notes": ["In 10²¹ V/m², Vzz comes out as +8.0 (asymmetry 0.00) at Pt1 and −2.51 (asymmetry 0.00) at Pt2. That isn't given as a value, since it's what is left of large parts that cancel, on which our codes have disagreed.", "By Löwdin's projections, S1's p orbital along the axis of Vzz holds 1.53 electrons, and the two across it 1.42 each on average; S2's p orbital along the axis of Vzz holds 1.55 electrons, and the two across it 1.42 each on average; S3's p orbital along the axis of Vzz holds 1.53 electrons, and the two across it 1.41 each on average. These counts move charge from anions to cations, so they compare only between sites with like neighbours, and to about 0.03 electron. In our tests an imbalance of under 0.2 electron followed the gradient poorly."]}, "run_times": {"this_property": ["r²SCAN+rVV10 single point with electric field gradients, 2 runs (10 atoms): 11 s (1,323 k-points) and 18 s (2,704 k-points) on 16 vCPUs (AMD EPYC).", "r²SCAN+rVV10 single point (10 atoms, 484 k-points): 28 s on 4 vCPUs (AMD EPYC).", "Together these used 9.6 vCPU-minutes."]}}